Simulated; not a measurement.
{"material": "amorphous SiO₂/largely crystalline HfO₂ with an oxide layer of 50% B and 50% Mg", "family": "dipole layers between amorphous silica and largely crystalline hafnia", "design": {"dopant": "Mg", "codopant": "B", "share": 50}, "added_cations_1e14_per_cm2": {"B": 3.63, "Mg": 3.63}, "method": "Learned potentials made this structure. NEP89 quenched the two films, and PET-MAD relaxed them, and then, with every mass set to 25 u, melted the middle of the stack at 5000 K, held it at 3200 K for 4.5 ps, cooled it to 1400 K in 9 ps and then to 100 K, and relaxed it. r²SCAN at 500 eV (PAW, Γ point, dipole correction) then relaxed it for up to 12 steps, towards 0.12 eV/Å. Atoms tagged 0 stayed where the potentials put them, and those tagged 2 moved as one body. The undoped stacks' and crystalline oxides' values were calculated beforehand in the DFT code, with the same PAW files. A threshold shift is the vacuum step of a blank, which is the same stack with a layer of HfO₂, less this stack's.", "check_against_measurements": "This method missed its check: for six elements, differences between mean shifts were 0.32 V off, where 0.25 was allowed and predicting no change gives 0.44. That supports a large change's direction, and not its size. The other quantities are unchecked.", "limits": "There is no silicon channel, gate metal or fixed charge, and the layer was put at the interface by hand. The potentials have no explicit long-range electrostatics. PET-MAD's energies favour large dipoles more than r²SCAN's do, so it probably exaggerates differences between layers. The slab's free faces can set its gap. The melt's height is fixed by an assumed volume for each oxide, which the added thickness mostly repeats.", "note": "This is one small glass. Its step scatters from glass to glass by 0.6 to 1.2 V, depending on the layer, so only the mean of many is a prediction. A state's shares are as the DFT code divides it among the atoms, and another division would give other shares.", "zero_of_the_shifts": "The blank only adds HfO₂ to HfO₂, which should shift nothing, yet its vacuum step lies 0.26 ± 0.05 V from that of the stack with no layer, for an unknown cause. So the zero of these shifts is unsure by about that much, and those from the blank were mostly more negative than the measured ones. This layer's mean shift is negative from the blank and positive from the stack with no layer, so the calculation doesn't show which way it moves a threshold.", "threshold_shift_of_all_cells_V": {"mean": -0.23, "standard_error": 0.079, "cells": 127, "mean_from_the_stack_with_no_layer": 0.039}, "r2SCAN": {"vacuum_step_hafnia_less_silica_eV": -2.366, "slab_gap_eV": 3.919, "highest_filled_state_shares": {"O": 0.95, "Si": 0.04, "Hf": 0.0, "Mg": 0.02, "B": 0.0}, "lowest_empty_state_shares": {"O": 0.43, "Si": 0.02, "Hf": 0.53, "Mg": 0.01, "B": 0.02}, "threshold_shift_V": 0.421, "largest_force_left_eV_per_angstrom": 0.107, "dopants": {"B": {"effective_coordination_number": 2.97, "oxygen_bond_angstrom": 1.371, "share_of_its_oxygens_on_Si": 0.25, "share_of_its_oxygens_on_Hf": 0.67}, "Mg": {"effective_coordination_number": 4.07, "oxygen_bond_angstrom": 2.016, "share_of_its_oxygens_on_Si": 0.86, "share_of_its_oxygens_on_Hf": 0.36}}, "Si_O_Si_bridges": 41, "oxygens_on_one_Si": 15, "O_O_bonds": 0}, "structure_from_the_learned_potentials": {"cell_angstrom": [10.5, 10.5, 29.0], "elements": "O O O O O Si Si O Si Si Si Si O O O O O O Si O O O Si O Si Si O Si Si O O O O O O Si O O O O Si O O O O Si Si Si O O O Si Si Si O O O O O O O Si O O O Si O O Si Si O O Hf Hf O Hf Hf O Hf O O O O O Hf O O O O Hf O O Hf Hf Hf Hf Hf O Hf O O Hf Hf O O O O O O O O Hf O O Hf O Hf O O O O O Hf O O Hf O O O O O Hf O O O O Hf O Hf O O O Hf O O O O Mg O Mg B O Mg B O O O O Mg O B B", "tags": "111000101010110100111100010011000101110011101011010100111101110001110000212121122211121111122121111122212111222222222221211111122122211121121222111111111111111111", "positions_angstrom": [[7.707, 0.578, 10.446], [1.246, 7.743, 10.054], [9.641, 9.365, 10.651], [3.056, 2.138, 5.61], [9.836, 2.84, 7.903], [6.588, 8.017, 8.86], [9.49, 8.338, 11.866], [6.633, 6.939, 7.656], [2.737, 8.213, 9.66], [5.746, 5.693, 7.168], [7.441, 5.615, 14.343], [9.728, 3.36, 6.349], [9.416, 2.833, 12.072], [4.372, 1.203, 18.389], [7.892, 8.933, 8.705], [2.511, 0.591, 13.789], [4.562, 0.267, 6.778], [6.863, 2.815, 7.843], [6.711, 7.196, 11.905], [1.674, 3.13, 11.917], [4.142, 1.562, 11.911], [6.557, 7.201, 10.297], [1.737, 2.535, 6.444], [1.404, 1.349, 7.52], [3.181, 6.99, 7.023], [0.712, 6.157, 10.376], [0.522, 5.616, 8.852], [4.098, 9.515, 7.644], [9.309, 1.427, 15.021], [4.646, 9.753, 13.002], [2.936, 9.624, 8.796], [5.341, 8.984, 8.533], [10.031, 4.957, 6.474], [10.406, 4.608, 10.832], [1.696, 6.51, 6.622], [0.229, 3.037, 11.15], [3.636, 8.383, 10.986], [2.846, 7.872, 13.517], [3.284, 7.019, 8.658], [5.412, 4.876, 8.529], [4.035, 0.697, 13.272], [0.431, 1.902, 10.018], [7.297, 5.781, 12.661], [1.871, 3.975, 7.212], [6.361, 2.821, 12.638], [6.883, 3.196, 6.248], [2.515, 4.502, 12.135], [1.793, 1.532, 14.873], [3.531, 8.483, 6.521], [2.024, 5.119, 13.607], [0.426, 2.668, 5.488], [4.003, 8.316, 12.562], [5.512, 3.273, 8.643], [0.095, 1.511, 8.476], [9.975, 6.783, 11.483], [7.882, 8.254, 12.284], [2.129, 5.677, 11.121], [10.18, 8.665, 13.286], [6.562, 4.777, 6.119], [4.099, 4.18, 12.109], [8.036, 1.406, 14.007], [8.618, 10.117, 9.577], [9.449, 0.382, 8.378], [4.343, 6.039, 6.443], [8.344, 2.953, 5.641], [5.028, 2.895, 11.715], [5.534, 2.921, 10.195], [5.322, 7.34, 12.664], [0.892, 5.282, 7.314], [4.426, 1.811, 6.401], [4.299, 2.592, 7.824], [5.72, 2.302, 5.553], [7.422, 1.71, 23.082], [0.351, 2.834, 19.426], [2.169, 0.566, 23.501], [0.515, 8.053, 19.416], [3.922, 1.716, 23.081], [5.592, 9.262, 19.806], [6.456, 2.459, 14.803], [2.166, 5.82, 23.509], [0.419, 2.97, 21.503], [9.169, 8.26, 23.451], [5.691, 6.738, 19.65], [9.148, 8.215, 17.119], [3.87, 2.877, 19.367], [5.674, 0.566, 23.505], [4.817, 1.483, 14.451], [10.364, 7.178, 15.44], [2.197, 4.185, 19.793], [9.311, 10.272, 17.881], [0.706, 9.528, 17.978], [0.417, 5.495, 21.695], [3.917, 6.97, 23.079], [2.458, 0.15, 18.116], [9.17, 9.627, 21.972], [5.479, 5.436, 18.161], [7.332, 8.098, 19.378], [5.515, 4.091, 19.685], [9.891, 4.551, 16.262], [8.633, 5.119, 17.673], [9.167, 5.818, 23.512], [0.418, 1.713, 23.082], [5.671, 9.631, 21.976], [2.044, 1.683, 19.353], [5.669, 5.822, 23.508], [2.266, 9.335, 19.85], [9.231, 9.214, 19.792], [3.827, 4.098, 17.733], [7.422, 0.245, 21.684], [5.669, 3.008, 23.456], [9.17, 3.004, 23.464], [2.168, 9.634, 21.973], [2.166, 8.261, 23.445], [0.418, 8.221, 21.492], [7.42, 6.967, 23.081], [0.418, 0.248, 21.686], [9.169, 4.377, 21.99], [7.429, 2.968, 21.503], [5.665, 8.262, 23.451], [3.9, 9.275, 17.712], [3.92, 8.222, 21.493], [1.972, 0.977, 16.371], [2.168, 5.365, 18.059], [0.486, 6.767, 17.694], [8.998, 5.086, 14.362], [5.694, 10.425, 17.401], [1.479, 5.066, 15.857], [7.424, 8.217, 21.495], [3.918, 5.494, 21.696], [8.911, 6.66, 19.491], [3.923, 0.248, 21.689], [5.669, 4.382, 21.987], [2.171, 3.007, 23.456], [7.378, 9.853, 18.24], [2.327, 3.08, 14.808], [9.115, 2.774, 15.923], [0.417, 6.969, 23.078], [6.618, 7.063, 17.356], [3.949, 8.001, 19.375], [9.168, 0.561, 23.502], [9.361, 4.34, 19.81], [7.421, 5.494, 21.695], [2.166, 4.38, 21.985], [3.921, 2.97, 21.499], [6.246, 8.992, 15.979], [9.68, 1.484, 18.701], [2.135, 6.81, 19.554], [1.124, 7.388, 13.922], [0.606, 3.915, 17.776], [7.886, 1.669, 11.964], [10.185, 7.414, 16.754], [9.23, 0.018, 15.831], [8.999, 8.645, 14.923], [6.671, 7.74, 16.156], [0.257, 1.553, 14.355], [6.475, 1.505, 16.525], [3.883, 6.56, 17.802], [6.496, 4.524, 15.074], [9.125, 4.895, 12.265], [7.344, 7.113, 15.041], [1.986, 4.396, 14.783], [8.961, 5.377, 19.007]]}, "structure_after_r2SCAN": {"cell_angstrom": [10.5, 10.5, 29.0], "elements": "O O O O O Si Si O Si Si Si Si O O O O O O Si O O O Si O Si Si O Si Si O O O O O O Si O O O O Si O O O O Si Si Si O O O Si Si Si O O O O O O O Si O O O Si O O Si Si O O Hf Hf O Hf Hf O Hf O O O O O Hf O O O O Hf O O Hf Hf Hf Hf Hf O Hf O O Hf Hf O O O O O O O O Hf O O Hf O Hf O O O O O Hf O O Hf O O O O O Hf O O O O Hf O Hf O O O Hf O O O O Mg O Mg B O Mg B O O O O Mg O B B", "tags": "111000101010110100111100010011000101110011101011010100111101110001110000212121122211121111122121111122212111222222222221211111122122211121121222111111111111111111", "positions_angstrom": [[7.698, 0.55, 10.428], [1.263, 7.725, 10.088], [9.623, 9.332, 10.637], [3.056, 2.138, 5.61], [9.836, 2.84, 7.903], [6.588, 8.017, 8.86], [9.513, 8.277, 11.827], [6.633, 6.939, 7.656], [2.744, 8.209, 9.66], [5.746, 5.693, 7.168], [7.398, 5.44, 14.258], [9.728, 3.36, 6.349], [9.452, 2.774, 12.054], [4.363, 0.992, 18.249], [7.892, 8.933, 8.705], [2.547, 0.506, 13.635], [4.562, 0.267, 6.778], [6.863, 2.815, 7.843], [6.722, 7.126, 11.892], [1.728, 3.073, 11.884], [4.234, 1.502, 11.857], [6.576, 7.198, 10.29], [1.737, 2.535, 6.444], [1.404, 1.349, 7.52], [3.181, 6.99, 7.023], [0.74, 6.122, 10.37], [0.522, 5.616, 8.852], [4.098, 9.515, 7.644], [9.333, 1.258, 14.902], [4.711, 9.675, 12.964], [2.936, 9.624, 8.796], [5.341, 8.984, 8.533], [10.031, 4.957, 6.474], [10.458, 4.547, 10.814], [1.696, 6.51, 6.622], [0.273, 2.982, 11.142], [3.656, 8.348, 10.979], [2.884, 7.809, 13.516], [3.284, 7.019, 8.658], [5.412, 4.876, 8.529], [4.092, 0.621, 13.199], [0.468, 1.855, 10.012], [7.266, 5.663, 12.582], [1.871, 3.975, 7.212], [6.41, 2.779, 12.643], [6.883, 3.196, 6.248], [2.565, 4.445, 12.09], [1.809, 1.397, 14.742], [3.531, 8.483, 6.521], [2.083, 5.034, 13.571], [0.426, 2.668, 5.488], [4.031, 8.251, 12.547], [5.512, 3.273, 8.643], [0.095, 1.511, 8.476], [9.969, 6.716, 11.437], [7.919, 8.147, 12.319], [2.163, 5.64, 11.107], [10.242, 8.586, 13.229], [6.562, 4.777, 6.119], [4.146, 4.13, 12.085], [8.044, 1.216, 13.913], [8.618, 10.106, 9.559], [9.449, 0.382, 8.378], [4.343, 6.039, 6.443], [8.344, 2.953, 5.641], [5.089, 2.857, 11.699], [5.602, 2.916, 10.189], [5.338, 7.262, 12.652], [0.892, 5.282, 7.314], [4.426, 1.811, 6.401], [4.299, 2.592, 7.824], [5.72, 2.302, 5.553], [7.423, 1.46, 22.918], [0.356, 2.609, 19.264], [2.17, 0.317, 23.337], [0.515, 7.835, 19.25], [3.923, 1.467, 22.917], [5.587, 9.054, 19.626], [6.509, 2.306, 14.77], [2.167, 5.571, 23.345], [0.42, 2.72, 21.338], [9.17, 8.01, 23.286], [5.696, 6.516, 19.505], [9.135, 8.009, 16.962], [3.862, 2.66, 19.205], [5.675, 0.317, 23.34], [4.843, 1.39, 14.414], [10.335, 6.935, 15.285], [2.195, 3.96, 19.638], [9.318, 10.072, 17.737], [0.708, 9.308, 17.812], [0.418, 5.246, 21.53], [3.918, 6.721, 22.915], [2.457, -0.067, 17.95], [9.171, 9.378, 21.808], [5.485, 5.217, 18.004], [7.342, 7.864, 19.213], [5.502, 3.873, 19.532], [9.889, 4.394, 16.139], [8.594, 4.88, 17.539], [9.168, 5.569, 23.348], [0.42, 1.463, 22.918], [5.672, 9.382, 21.812], [2.04, 1.462, 19.184], [5.67, 5.573, 23.344], [2.266, 9.11, 19.689], [9.249, 8.982, 19.635], [3.832, 3.88, 17.574], [7.423, -0.005, 21.52], [5.67, 2.759, 23.292], [9.171, 2.755, 23.3], [2.17, 9.384, 21.808], [2.167, 8.012, 23.281], [0.419, 7.972, 21.328], [7.421, 6.718, 22.917], [0.419, -0.001, 21.522], [9.17, 4.128, 21.825], [7.43, 2.718, 21.339], [5.666, 8.013, 23.287], [3.898, 9.061, 17.559], [3.921, 7.973, 21.328], [1.975, 0.796, 16.224], [2.173, 5.142, 17.908], [0.443, 6.534, 17.548], [8.936, 4.88, 14.259], [5.712, 10.218, 17.311], [1.505, 4.907, 15.79], [7.425, 7.967, 21.33], [3.919, 5.245, 21.532], [8.89, 6.421, 19.346], [3.924, -0.001, 21.524], [5.67, 4.133, 21.822], [2.172, 2.758, 23.292], [7.403, 9.634, 18.116], [2.342, 2.947, 14.711], [9.11, 2.606, 15.798], [0.418, 6.72, 22.914], [6.611, 6.878, 17.234], [3.947, 7.778, 19.204], [9.169, 0.312, 23.338], [9.358, 4.104, 19.661], [7.422, 5.245, 21.531], [2.167, 4.131, 21.821], [3.922, 2.72, 21.335], [6.253, 8.818, 15.861], [9.672, 1.275, 18.558], [2.129, 6.593, 19.386], [1.154, 7.256, 13.812], [0.586, 3.704, 17.634], [7.915, 1.622, 11.928], [10.159, 7.189, 16.601], [9.271, -0.158, 15.701], [8.981, 8.471, 14.789], [6.668, 7.563, 16.038], [0.272, 1.411, 14.229], [6.53, 1.308, 16.474], [3.887, 6.337, 17.66], [6.452, 4.388, 15.054], [9.103, 4.803, 12.177], [7.339, 6.938, 14.937], [2.023, 4.261, 14.708], [8.944, 5.141, 18.865]]}, "run_times": ["melt and quench of 2 cells with the learned potential PET-MAD, 64 runs (162 atoms): 2,674 to 4,575 s each on 4 vCPUs (AMD EPYC, Intel Xeon).", "r²SCAN relaxation, 128 runs (162 atoms): 99 to 1,332 s each on 16 vCPUs (AMD EPYC, Intel Xeon).", "HSE06 single point, 4 runs (162 atoms): 365 to 832 s each on 16 vCPUs (AMD EPYC, Intel Xeon)."]}